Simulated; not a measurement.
{"formula": "CuGa2AsS2", "space_group": "I-4m2", "property": "point defect", "of": {"defect": "C on As's site"}, "method": {"name": "HSE06 supercell at one k-point, with the atoms held where r²SCAN left them after a search in PBEsol, and corrected for its size", "program": "VASP 6.6.1, with our DFT code for the band gap and the permittivities, and pydefect 0.10.1 for the correction"}, "notes": ["Charges from +1 to −1 were calculated, in a supercell of 54 atoms whose images lie 11.5 Å apart. There, at one mean-value k-point, away from Γ, VASP relaxed eight defect structures with PBEsol, and then, with r²SCAN, the best at each charge that the defect held. A relaxation stops, often at its first step in the second functional, once it is predicted to gain under 4 meV more in the first or 8 meV in the second, and that gain is counted. One that runs out of steps may have up to 50 meV left. The size correction (after Kumagai and Oba) uses a static permittivity of 9.9 to 11.4 by axis, from our DFT code's perturbation theory with r²SCAN. That functional gives this crystal a direct gap of only 0.40 eV, so the permittivity is a rough one, from a coarse k-mesh that avoids the points of high symmetry.", "Only the nearest neighbours are listed, so longer bonds may be left out.", "A shallow level's depth isn't the hybrid's own, since the model takes its mass and permittivity from the study in r²SCAN.", "The remaining notes are on the crystal's structure and ground state.", "r²SCAN puts Cu's and Ag's filled d levels too high, so such a compound's gap is typically 0.6 to 1.1 eV too narrow, and can close."], "caution": "Some of these results are doubtful; see the notes after them.", "values": {"host_band_gap_eV": 1.16, "stable_charges": [0, -1], "transition_levels": [{"charges": "0/-1", "above_valence_band_eV": 0.07, "below_conduction_band_eV": 1.09, "kind": "shallow acceptor"}]}, "structure": {"cell": {"a": 3.841, "c": 16.24}, "sites": [["Cu", "2a", 0, 0, 0], ["Ga", "4e", 0, 0, 0.3393], ["As", "2c", 0, 0.5, 0.25], ["S", "4f", 0, 0.5, 0.5782]], "relaxed_in": "r²SCAN", "starting_structure": "a calculated one, made by putting other elements into a structure from the Materials Project or the Crystallography Open Database and relaxing it with the learned potential PET-OMat"}, "ground_state": {"method": "r²SCAN", "program": "our DFT code", "energy_above_hull_meV_per_atom": 39, "magnetic_order": "none"}, "notes_on_the_results": {"notes": ["VASP then ran HSE06 on two of the defect's structures and on the perfect cell, with the atoms held. Those are the states that were stable in r²SCAN or might become so, and the hybrid hasn't tested any other charge. The valence-band top is the perfect cell's highest level, moved by r²SCAN's step from its k-point to the true top, and the gap of 1.2 eV is HSE06's by our DFT code.", "As the Fermi level rises through the gap, the defect's charge goes from 0 to −1. (0/−1) is shallow: no deeper state of its hole was found, and a hydrogen-like model with a calculated band mass of 0.64 free-electron masses binds it by roughly 0.073 eV. No positive state was found to be stable in the gap.", "Counting from the valence-band top, the study from r²SCAN's energies, in the same gap, has (0/−1) shallow, about 0.073 eV from the valence-band top by a hydrogen-like model.", "At a charge of −1, it has 4 Ga at 2.03 Å, where As had 4 Ga at 2.41 Å.", "In HSE06 some of the charge is in a band at a charge of 0, so that state is left out.", "These further numbers aren't settled. A state at a charge of 0 isn't counted, since some of the charge is in a band. If it is counted, then by HSE06's own states, at 0 and −1, (0/−1) lies 0.18 eV above the valence-band top. The energy of so spread a hole depends on the cell. At its one k-point, the perfect crystal's highest filled level lies 0.08 eV below the valence-band top, and the hole gains up to 0.12 eV by exchange with itself."], "on_the_method": {"known_error": "Only two deep acceptors' levels were checked, which were 0.06 and 0.13 eV deeper than measured."}}, "run_times": {"this_property": ["Our DFT code, r²SCAN single point (6 atoms, 72 k-points): 6 s on 4 vCPUs (AMD EPYC).", "Our DFT code, HSE06 single point (6 atoms, 147 k-points): 26 s on 16 vCPUs (AMD EPYC).", "Our DFT code, r²SCAN single point with band energies (6 atoms, 144 k-points, bands at 4 k-points): 7 s on 4 vCPUs (AMD EPYC).", "Our DFT code, r²SCAN DFPT permittivity and Born charges with their ground state (6 atoms, 64 k-points): 2.8 min on 4 vCPUs (AMD EPYC).", "Our DFT code, r²SCAN DFPT Γ-point phonons with their ground state (6 atoms, 64 k-points): 12 min on 4 vCPUs (AMD EPYC).", "pydefect, finite-size charge corrections, 8 runs: 2 to 3 s each on 4 vCPUs (AMD EPYC), summing to 17 s.", "Its runs, timed or not, include those on the perfect crystal, and the semilocal search for the defect's structures."]}}